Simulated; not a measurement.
{"formula": "C14H21NO", "space_group": "P2_1", "property": "orbital make-up of the electronic states", "method": {"name": "r²SCAN+rVV10, with Löwdin's projections of the states", "program": "our DFT code", "known_error": "In our tests on 61 crystals, our DFT code and VASP agreed within 0.05 eV on a centre and 1 point on a share nine times in ten, but another choice of orbitals often changes a share by 10 to 60% of itself, and typically moves a centre by 0.1 eV, or by 0.3 for an early metal's d and 0.7 for a metal's p."}, "notes": ["Our DFT code projects the states on free atoms' orbitals, made orthogonal by Löwdin's method, and our own script averages over energy, so counts and shares are approximate.", "A shell's centre is the mean energy of the middle 80% of its filled states, over all its element's atoms, and its marks are the means around their 10% and 90% points. Its count includes its share of the bonds, so a formally empty shell has one too.", "Energies are from the valence-band top, and states are counted down to −12 eV. A shell may have gaps between its marks, so its centre is a mean and needn't be a level. Weight in a distant band can pull a mark far out, and the centre too.", "The shares of the highest filled and the lowest empty state are means over any states that are degenerate with them. Those within 0.3 eV can differ, since a flatter band nearby can outweigh that state.", "The rest of the states lies in shells that aren't named, such as most elements' outer s, or in no orbital, as between the atoms.", "The remaining notes are on the crystal's structure and ground state.", "In a crystal of molecules, the gap in r²SCAN+rVV10 was typically 35 to 45% narrower than by G₀W₀ in our tests."], "caution": "Some of these results are doubtful; see the notes after them.", "structure": {"cell": {"a": 9.144, "b": 6.676, "c": 9.614, "beta": 101.36}, "sites": [["C", "2a", 0.0004, 0, 0.3866], ["C", "2a", 0.0402, 0.2877, 0.2305], ["C", "2a", 0.073, 0.6762, 0.7009], ["C", "2a", 0.0734, 0.8578, 0.2967], ["C", "2a", 0.1142, 0.1474, 0.1397], ["C", "2a", 0.1879, 0.9686, 0.2264], ["C", "2a", 0.2554, 0.8255, 0.1387], ["C", "2a", 0.3089, 0.1387, 0.7703], ["C", "2a", 0.3811, 0.7218, 0.1841], ["C", "2a", 0.3774, 0.2889, 0.6785], ["C", "2a", 0.4228, 0.9708, 0.8185], ["C", "2a", 0.4392, 0.5691, 0.097], ["C", "2a", 0.4668, 0.8762, 0.6864], ["C", "2a", 0.4645, 0.5409, 0.3945], ["H", "2a", 0.0124, 0.2916, 0.7866], ["H", "2a", 0.0127, 0.9134, 0.8333], ["H", "2a", 0.0294, 0.0905, 0.0514], ["H", "2a", 0.081, 0.4189, 0.5652], ["H", "2a", 0.0859, 0.0566, 0.4746], ["H", "2a", 0.1223, 0.7775, 0.6337], ["H", "2a", 0.1265, 0.3535, 0.3138], ["H", "2a", 0.129, 0.734, 0.3609], ["H", "2a", 0.1643, 0.6217, 0.7839], ["H", "2a", 0.1968, 0.2284, 0.0927], ["H", "2a", 0.1957, 0.7958, 0.031], ["H", "2a", 0.2063, 0.0725, 0.7104], ["H", "2a", 0.2763, 0.0226, 0.3125], ["H", "2a", 0.2817, 0.2147, 0.8625], ["H", "2a", 0.3162, 0.2875, 0.5686], ["H", "2a", 0.3485, 0.5069, 0.3984], ["H", "2a", 0.3674, 0.8115, 0.6193], ["H", "2a", 0.3746, 0.4406, 0.7197], ["H", "2a", 0.3809, 0.8584, 0.8828], ["H", "2a", 0.4551, 0.2529, 0.2817], ["H", "2a", 0.4747, 0.0527, 0.4962], ["O", "2a", 0.3823, 0.5258, 0.9747], ["N", "2a", 0.4664, 0.7386, 0.3262]], "relaxed_in": "r²SCAN+rVV10", "starting_structure": "a measured one from the Crystallography Open Database"}, "values": {"filled_shells": {"C 2p": {"electrons_per_atom": 2.9, "centre_eV": -5.13, "lower_mark_eV": -9.2, "upper_mark_eV": -2.3}, "H 1s": {"electrons_per_atom": 0.7, "centre_eV": -5.4, "lower_mark_eV": -10.2, "upper_mark_eV": -2.7}, "O 2p": {"electrons_per_atom": 4.6, "centre_eV": -3.88, "lower_mark_eV": -7.0, "upper_mark_eV": -0.7}, "N 2p": {"electrons_per_atom": 3.5, "centre_eV": -4.06, "lower_mark_eV": -9.8, "upper_mark_eV": 0.0}}, "shares_within_0.3_eV_of_the_valence_band_top_percent": {"N 2p": 42, "C 2p": 25, "O 2p": 21, "H 1s": 5, "the rest": 8}, "shares_within_0.3_eV_of_the_conduction_band_bottom_percent": {"C 2p": 72, "O 2p": 18, "H 1s": 3, "the rest": 7}, "shares_of_the_highest_filled_state_percent": {"N 2p": 42, "C 2p": 25, "O 2p": 21, "H 1s": 4, "the rest": 8}, "shares_of_the_lowest_empty_state_percent": {"C 2p": 71, "O 2p": 19, "H 1s": 3, "the rest": 7}}, "ground_state": {"method": "r²SCAN+rVV10", "program": "our DFT code", "energy_above_hull_meV_per_atom": 133, "magnetic_order": "none"}, "notes_on_the_results": {"notes": ["What a shell has below the lowest energy that is counted, as in the 2s bands of N, O and F, is left out, so its count can be short. That limit may run through a band here, so the marks and centres of H 1s may depend on it.", "The remaining notes are on the crystal's structure and ground state.", "Its volume ends 5% smaller than in the measured structure from which it began. The calculation leaves out thermal and zero-point expansion."]}, "run_times": {"this_property": ["Our DFT code, r²SCAN+rVV10 single point with density of states (74 atoms, 36 k-points, 378-point k-mesh for the density of states): 3.1 min on 16 vCPUs (AMD EPYC)."]}}